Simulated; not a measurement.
{"formula": "Sr2AgGa3", "space_group": "Fmmm", "property": "plasma frequency and Fermi velocity", "method": {"name": "r²SCAN", "program": "The DFT code and BoltzTraP2 26.3.1", "known_error": "In our tests on 28 metals, its plasma frequencies missed the measured ones by 13% in the median and were mostly too high, most of all in the magnets Fe and FeSn, at 1.7 and 2.6 times the measured."}, "notes": ["BoltzTraP2 interpolated the bands from 5836 irreducible k-points. The sums over the Fermi surface are at 300 K, without spin–orbit coupling. The plasma frequency is Drude's, unscreened. All electrons are taken to have one mean free path λ, which isn't calculated. Correlations that make electrons heavier are left out."], "structure": {"cell": {"a": 8.734, "b": 9.039, "c": 15.625}, "sites": [["Sr", "8f", 0.25, 0.25, 0.25], ["Sr", "8g", 0.2363, 0, 0], ["Ag", "8i", 0, 0, 0.1677], ["Ga", "8i", 0, 0, 0.3384], ["Ga", "16m", 0, 0.2396, 0.4183]], "relaxed_in": "r²SCAN", "starting_structure": "a calculated one from the Alexandria database"}, "values": {"plasma_frequency_eV": 3.34, "rms_fermi_velocity_1e5_m_per_s": 5.15, "resistivity_times_mean_free_path_1e-16_ohm_m2": 25.7, "lowest_plasma_frequency_eV": 2.16, "highest_plasma_frequency_eV": 3.86, "resistivity_times_mean_free_path_along_best_axis_1e-16_ohm_m2": 20.7, "resistivity_times_mean_free_path_along_worst_axis_1e-16_ohm_m2": 47.2}, "ground_state": {"method": "r²SCAN", "program": "dft", "energy_above_hull_meV_per_atom": 43, "magnetic_order": "none"}, "notes_on_the_results": {"notes": ["The plasma frequency is 3.86 eV along c, 3.74 along b and 2.16 along a, with a root mean square of 3.34. On their own k-mesh, these sums have 0.41 states per eV and atom at the Fermi level.", "The resistivity times λ is 20.7 × 10⁻¹⁶ Ω m² along c, 21.1 along b and 47.2 along a, with a harmonic mean of 25.7."]}, "run_times": {"this_property": ["r²SCAN single point with band energies, 15 runs (12 atoms, 147 k-points): from 7 s (bands at 50 k-points) to 84 s (bands at 1,459 k-points) on 16 vCPUs, summing to 9.8 min.", "BoltzTraP2, band interpolation and Boltzmann transport, 5 runs (12 atoms): from 6 s (7 bands, 50 irreducible k-points) to 49 s (8 bands, 2,116 irreducible k-points) on 4 vCPUs (AMD EPYC), summing to 83 s.", "BoltzTraP2, band interpolation and Boltzmann transport (12 atoms, 8 bands, 5,836 irreducible k-points): 1.8 min on 32 vCPUs (Intel Xeon).", "Together these used 3.7 vCPU-hours."]}}